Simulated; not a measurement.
{"formula": "La2GdAuO6", "space_group": "P-1", "property": "orbital make-up of the electronic states", "method": {"name": "r²SCAN, with Löwdin's projections of the states", "program": "our DFT code", "known_error": "In our tests on 61 crystals, our DFT code and VASP agreed within 0.05 eV on a centre and 1 point on a share nine times in ten, but another choice of orbitals often changes a share by 10 to 60% of itself, and typically moves a centre by 0.1 eV, or by 0.3 for an early metal's d and 0.7 for a metal's p."}, "notes": ["Our DFT code projects the states on free atoms' orbitals, made orthogonal by Löwdin's method, and our own script averages over energy, so counts and shares are approximate.", "A shell's centre is the mean energy of the middle 80% of its filled states, over all its element's atoms, and its marks are the means around their 10% and 90% points. Its count includes its share of the bonds, so a formally empty shell has one too.", "What a shell has below the lowest energy that is counted, as in the 2s bands of N, O and F, is left out, so its count can be short.", "r²SCAN puts Gd's filled 4f states about 3 eV too high, and its empty ones too low.", "Energies are from the valence-band top, and states are counted down to −12 eV. A shell may have gaps between its marks, so its centre is a mean and needn't be a level. Weight in a distant band can pull a mark far out, and the centre too.", "The shares of the highest filled and the lowest empty state are means over any states that are degenerate with them. Those within 0.3 eV can differ, since a flatter band nearby can outweigh that state.", "The rest of the states lies in shells that aren't named, such as most elements' outer s, or in no orbital, as between the atoms. Most metals' empty p shells aren't projected on, so their neighbours' counts and shares take in part of that weight.", "The d shells of La and Gd are wide enough to take in part of the neighbours' states, so their weight in the filled states can be too high.", "The f shell of La is empty in the free atom, so its count is mixed in from other states, and its weight in the filled states depends much on the projection.", "These states are calculated without spin–orbit coupling, which would split Au 5d and Gd 4f.", "The remaining notes are on the crystal's structure and ground state.", "The gap in r²SCAN is typically 20 to 30% too narrow, by our tests.", "r²SCAN can choose the wrong magnetic order, or give one to a crystal that really has none."], "structure": {"cell": {"a": 3.769, "b": 5.694, "c": 7.332, "alpha": 89.88, "beta": 78.12, "gamma": 89.35}, "sites": [["La", "2i", 0.3967, 0.5285, 0.2657], ["Gd", "1a", 0, 0, 0], ["Au", "1b", 0, 0, 0.5], ["O", "2i", 0.1138, 0.1885, 0.7111], ["O", "2i", 0.1561, 0.7006, 0.6091], ["O", "2i", 0.4825, 0.249, 0.0238]], "relaxed_in": "r²SCAN", "starting_structure": "a calculated one from the Open Quantum Materials Database"}, "values": {"filled_shells": {"La 5d": {"electrons_per_atom": 1.2, "centre_eV": -2.43, "lower_mark_eV": -4.6, "upper_mark_eV": -0.9}, "La 4f": {"electrons_per_atom": 0.2, "centre_eV": -1.5, "lower_mark_eV": -3.5, "upper_mark_eV": -0.5}, "Gd 5d": {"electrons_per_atom": 1.1, "centre_eV": -2.31, "lower_mark_eV": -3.8, "upper_mark_eV": -1.1}, "Gd 4f": {"electrons_per_atom": 7.1, "centre_eV": -2.57, "lower_mark_eV": -2.8, "upper_mark_eV": -1.9}, "Au 5d": {"electrons_per_atom": 8.7, "centre_eV": -3.86, "lower_mark_eV": -5.7, "upper_mark_eV": -0.8}, "O 2p": {"electrons_per_atom": 4.8, "centre_eV": -1.96, "lower_mark_eV": -4.4, "upper_mark_eV": -0.5}}, "shares_within_0.3_eV_of_the_valence_band_top_percent": {"O 2p": 73, "Au 5d": 18, "Gd 4f": 2, "La 5d": 1, "La 4f": 1, "Gd 5d": 1, "the rest": 4}, "shares_within_0.3_eV_of_the_conduction_band_bottom_percent": {"O 2p": 38, "Au 5d": 36, "La 5d": 11, "La 4f": 2, "Gd 5d": 2, "the rest": 10}, "shares_of_the_highest_filled_state_percent": {"O 2p": 74, "Au 5d": 20, "Gd 4f": 1, "La 4f": 1, "the rest": 4}, "shares_of_the_lowest_empty_state_percent": {"Au 5d": 38, "O 2p": 35, "La 5d": 13, "Gd 5d": 3, "La 4f": 1, "the rest": 11}}, "ground_state": {"method": "r²SCAN", "program": "our DFT code", "energy_above_hull_meV_per_atom": 20, "magnetic_order": "antiferromagnetic"}, "run_times": {"this_property": ["Our DFT code, r²SCAN single point with density of states (20 atoms, 4×4×4 k-mesh, 648-point k-mesh for the density of states, spin-polarised): 2.9 min on 16 vCPUs (Intel Xeon)."]}}